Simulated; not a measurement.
{"formula": "La2ZnGa3", "space_group": "Fmmm", "property": "plasma frequency and Fermi velocity", "method": {"name": "r²SCAN", "program": "The DFT code and BoltzTraP2 26.3.1", "known_error": "In our tests on 28 metals, its plasma frequencies missed the measured ones by 13% in the median and were mostly too high, most of all in the magnets Fe and FeSn, at 1.7 and 2.6 times the measured."}, "notes": ["BoltzTraP2 interpolated the bands from 6673 irreducible k-points. The sums over the Fermi surface are at 300 K, without spin–orbit coupling. The plasma frequency is Drude's, unscreened. All electrons are taken to have one mean free path λ, which isn't calculated. Correlations that make electrons heavier are left out.", "These are the figures of the magnetic order that is given, and can change much with that order."], "caution": "The crystal's structure or ground state is in some doubt; see the notes after the results.", "structure": {"cell": {"a": 8.858, "b": 8.661, "c": 14.965}, "sites": [["La", "8f", 0.25, 0.25, 0.25], ["La", "8g", 0.2513, 0, 0], ["Zn", "8i", 0, 0, 0.1668], ["Ga", "8i", 0, 0, 0.3331], ["Ga", "16m", 0, 0.2506, 0.4165]], "relaxed_in": "r²SCAN", "starting_structure": "a calculated one from the Alexandria database"}, "values": {"plasma_frequency_eV": 2.78, "rms_fermi_velocity_1e5_m_per_s": 3.66, "resistivity_times_mean_free_path_1e-16_ohm_m2": 26.2, "lowest_plasma_frequency_eV": 2.34, "highest_plasma_frequency_eV": 3.11, "resistivity_times_mean_free_path_along_best_axis_1e-16_ohm_m2": 21.4, "resistivity_times_mean_free_path_along_worst_axis_1e-16_ohm_m2": 32.6, "spin_polarisation_of_current_percent": 18}, "ground_state": {"method": "r²SCAN", "program": "dft", "energy_above_hull_meV_per_atom": 17, "magnetic_order": "ferromagnetic"}, "notes_on_the_results": {"notes": ["The plasma frequency is 3.11 eV along b, 2.84 along c and 2.34 along a, with a root mean square of 2.78.", "The resistivity times λ is 21.4 × 10⁻¹⁶ Ω m² along b, 27.0 along c and 32.6 along a, with a harmonic mean of 26.2.", "The mean plasma frequency is 2.13 eV for the majority spin and 1.79 eV for the minority spin, which add in squares. In these sums the two spins have 0.28 and 0.25 states per eV and atom, with root-mean-square velocities of 3.88 and 3.41 × 10⁵ m/s. With one relaxation time, the current's spin polarisation is 18%, in favour of the majority spin.", "The remaining notes are on the crystal's structure and ground state.", "DFT often gives a metal weak moments that the real one lacks, so this one's may not be real."]}, "run_times": {"this_property": ["r²SCAN single point with band energies, 18 runs (12 atoms, 360 k-points, spin-polarised): from 46 s (bands at 54 k-points) to 2.3 min (bands at 1,113 k-points) on 16 vCPUs (AMD EPYC), summing to 31 min.", "BoltzTraP2, band interpolation and Boltzmann transport, 5 runs (12 atoms): from 4 s (15 bands, 54 irreducible k-points) to 43 s (15 bands, 2,293 irreducible k-points) on 4 vCPUs (AMD EPYC), summing to 69 s.", "BoltzTraP2, band interpolation and Boltzmann transport (12 atoms, 15 bands, 6,673 irreducible k-points): 4.9 min on 32 vCPUs (AMD EPYC).", "Together these used 11 vCPU-hours."]}}